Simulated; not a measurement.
{"formula": "HfZrNb4", "space_group": "F-43m", "property": "relaxed structure and formation energy", "method": {"name": "r²SCAN", "program": "dft", "known_error": "On alloys and other crystals with few anions or none in our tests, it missed measured formation enthalpies by 0.05 eV per atom and volumes by 1.5% on average. Its competing phases and elements may have used any of our builds. Put on one zero, their energies agreed within 0.13 meV per atom in nine of ten, but about one magnetic run in fifty ended in another state."}, "notes": ["A learned potential took the relaxation's first steps, and DFT finished it. No distortion of lower symmetry was looked for, except any that an order of spins or orbitals brings, so the crystal may be unstable against one.", "The values with spin–orbit coupling rest on a further run, with no atom moved and the spins started along c. All the others leave it out.", "The hull is built from a list of measured and predicted phases of these elements, in the same method. Most of those were relaxed by a learned potential and then loosely by DFT, which in a few left the potential's cell as it was.", "In our tests the cohesive energies of 22 transition metals missed by 0.4 eV per atom on average, and a compound carries its elements' errors in proportion.", "The states at the Fermi level are averaged over about 0.1 eV.", "The formation energy is relative to hcp Hf, ω-Zr (lower in r²SCAN than its usual form) and bcc Nb.", "Our list of phases has no other structure of this formula, so none was compared."], "caution": "Some of these results are doubtful; see the notes after them.", "values": {"formation_energy_eV_per_atom": 0.055, "energy_above_hull_meV_per_atom": 63, "cohesive_energy_eV_per_atom": 6.24, "band_gap_eV": 0.0, "states_at_fermi_level_per_eV_per_atom": 1.82, "unenhanced_sommerfeld_coefficient_mJ_per_K2_per_mol_of_atoms": 4.29, "density_g_per_cm3": 8.89, "volume_Å3_per_atom": 19.98, "magnetic_order": "ferromagnetic", "kind_of_order_is_decided_in_this_method": false, "net_moment_μB_per_formula_unit": 0.85, "formation_energy_with_spin_orbit_eV_per_atom": 0.055, "band_gap_with_spin_orbit_eV": 0.0, "states_at_fermi_level_with_spin_orbit_per_eV_per_atom": 1.83, "dimensions_of_bonding": 3, "is_polar": false, "nearest_neighbours_Å": {"Nb–Nb": 2.77, "Hf–Nb": 3.24, "Zr–Nb": 3.24}, "neighbours": {"Hf": "12 Nb at 3.24 Å and 4 Zr at 3.39 Å", "Zr": "12 Nb at 3.24 Å and 4 Hf at 3.39 Å", "Nb": "6 Nb at 2.77 Å, 3 Hf at 3.24 Å and 3 Zr at 3.24 Å [icosahedron]"}, "lowest_mixture_of_other_formulas": [{"formula": "Nb", "share_of_atoms": 0.667}, {"formula": "HfZr2", "space_group": "P6/mmm", "share_of_atoms": 0.25, "formation_energy_eV_per_atom": -0.03, "structure_is_from": "OQMD"}, {"formula": "Hf", "share_of_atoms": 0.083}], "energy_above_that_mixture_meV_per_atom": 63}, "structure": {"cell": {"a": 7.827}, "sites": [["Hf", "4a", 0, 0, 0], ["Zr", "4c", 0.25, 0.25, 0.25], ["Nb", "16e", 0.625, 0.625, 0.625]], "relaxed_in": "r²SCAN", "before_relaxation": {"source": "a calculated one from the Alexandria database", "space_group": "F-43m", "cell": {"a": 7.852}, "sites": [["Hf", "4a", 0, 0, 0], ["Zr", "4c", 0.25, 0.25, 0.25], ["Nb", "16e", 0.6251, 0.6251, 0.6251]]}}, "notes_on_the_results": {"notes": ["The magnetic order is undecided, since the lowest states are too close to rank with confidence. DFT often gives a metal weak moments that the real one lacks, so this one's may not be real."]}, "run_times": {"relaxation_and_ground_state": ["The learned potential PET-MAD, first guess at the structure, which DFT may not use (6 atoms): 14 s on 4 vCPUs (AMD EPYC).", "r²SCAN single point, 8 runs: from 7 s (6 atoms, 7×7×7 k-mesh, light settings) to 45 s (12 atoms, 216 k-points, spin-polarised, light settings) on 4 vCPUs, summing to 2.3 min.", "r²SCAN single point, 2 runs (spin-polarised, light settings): 14 s (12 atoms, 256 k-points) and 67 s (24 atoms, 128 k-points) on 16 vCPUs (AMD EPYC).", "r²SCAN relaxation (6 atoms, 7×7×7 k-mesh, spin-polarised, 4 steps): 21 s on 4 vCPUs (AMD EPYC).", "r²SCAN single point with band energies (6 atoms, 9×9×9 k-mesh, bands at 72 k-points, spin-polarised): 34 s on 4 vCPUs (AMD EPYC).", "r²SCAN single point with density of states (6 atoms, 6×6×6 k-mesh, 12×12×12 k-mesh for the density of states, spin-polarised): 16 s on 4 vCPUs (AMD EPYC).", "r²SCAN+SOC single point with density of states (6 atoms, 6×6×6 k-mesh, 12×12×12 k-mesh for the density of states): 30 s on 16 vCPUs (AMD EPYC).", "Together these used 44 vCPU-minutes."]}}